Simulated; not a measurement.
{"formula": "MgNiBr4", "space_group": "R-3m", "property": "band gap", "method": {"name": "HSE06, without phonons or spin–orbit coupling", "program": "dft", "known_error": "In our tests on 44 magnetic insulators of 3d metals, HSE06 missed the measured gap, mostly an edge of absorption, by 0.7 eV on average, and was usually too wide."}, "notes": ["The least direct gap is taken within one spin.", "HSE06's band edges were sought on its k-mesh, at points where the ground state's bands lie at or near their edges, and where its own levels pointed to a narrower gap. So a place that symmetry doesn't fix is usually taken from those bands, and is only rough.", "Excitations within a partly filled d shell can absorb light far below this gap.", "Coordinates of k are in the reciprocal axes of the conventional cell.", "The remaining notes are on the crystal's structure and ground state.", "r²SCAN+U+rVV10 can choose the wrong magnetic order, or give one to a crystal that really has none."], "caution": "The crystal's structure or ground state is in some doubt; see the notes after the results.", "structure": {"cell": {"a": 3.737, "c": 37.242}, "sites": [["Mg", "3a", 0, 0, 0], ["Ni", "3b", 0, 0, 0.5], ["Br", "6c", 0, 0, 0.1289], ["Br", "6c", 0, 0, 0.2922]], "relaxed_in": "r²SCAN+U+rVV10 (U = 2.4 eV on Ni)", "starting_structure": "a calculated one, made by putting other elements into a structure from the Materials Project or the Crystallography Open Database and relaxing it with the learned potential PET-OMat"}, "values": {"band_gap_eV": 3.52, "gap_type": "between opposite spins", "valence_top_at": "zone-boundary point k = (0, 0, 1.5)", "conduction_bottom_at": "near k = (0, 0.22, 0.91)", "least_direct_gap_eV": 3.81, "least_direct_gap_at": "near k = (0, 0.17, 0.33)", "sizes_of_the_largest_moments_within_atomic_spheres_μB": {"Ni": 1.65, "Br": 0.14}}, "ground_state": {"method": "r²SCAN+U+rVV10", "program": "dft", "energy_above_hull_meV_per_atom": 8, "band_gap_eV": 2.61, "magnetic_order": "ferromagnetic", "kind_of_order_is_decided_in_this_method": false}, "notes_on_the_results": {"notes": ["The valence top is in the majority spin, and the conduction bottom in the other.", "The remaining notes are on the crystal's structure and ground state.", "The magnetic order is undecided, since the lowest states are too close to rank with confidence."]}, "run_times": {"this_property": ["HSE06 single point with band energies (6 atoms, 64 k-points, bands at 5 k-points, spin-polarised): 29 s on 16 vCPUs (Intel Xeon)."]}}